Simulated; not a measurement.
{"conductor": "CoSi (B20)", "boundary": "Σ19 (331) twin boundary", "disorientation_deg": 73.2, "series": ["The resistance of grain boundaries in CoSi (B20): twins by 180° on planes through [1-10]", "The resistance of the Σ19 (331) twin boundary in cubic conductors"], "method": "Landauer transmission at zero bias between two semi-infinite perfect crystals, from plane-wave PAW DFT in our DFT code, in r²SCAN, PBEsol and LDA, all on one structure. The junction's potential comes from a slab of 544 atoms, with about 25 Å or more of each crystal, k-points that span 38 Å or more, Fermi–Dirac occupations at 300 K and no search for lower electronic states. Each crystal's potential comes from a bulk run of its own. The plane waves fade out smoothly around 510 eV in r²SCAN, 390 eV in PBEsol and 510 eV in LDA. The conductance per area, G, is averaged over the electrons' energies at 300 K, with the atoms at rest, and is summed over 648 inequivalent k-points in r²SCAN, which the program refined. With G₁ and G₂ the perfect crystals' ballistic conductances, the specific resistance is 1/G − (1/G₁ + 1/G₂)/2, a formula that takes the arriving electrons' directions to be randomised. G is both spins' sum, as if they mixed freely in the crystals. 1 fΩ m² is 10⁻¹⁵ Ω m². In r²SCAN, PBEsol and LDA we left out the program's second self-consistent run, at 300 K and on refined k-points.", "structure_found_by": "The clean boundary is flat, ordered and at 0 K. 3,438 trials on interatomic potentials, ranked by the learned potential PET-MAD, proposed its forms, at the crystal's own composition. r²SCAN relaxed the best in a periodic bicrystal, whose boundaries are about 12 Å apart, and this is the lowest that ended soundly, or the simplest that ties with it. It was then set between two perfect crystals at r²SCAN's lattice, which were held at the offset of that bicrystal's grains, and r²SCAN relaxed the 18 Å between them again, in a slab with about 7 Å or more of each.", "tests": "On 15 ordered grain boundaries in 11 conductors, 25 Å of each crystal in the slab changed the resistance by at most 0.5%. Relaxing a region about 10 Å thicker around each of those boundaries changed its resistance by at most 2%. As a second code, SIESTA with TBtrans repeated 200 of our smaller ordered boundaries in PBEsol, on the same structures and by the same formula. Of those, 95 had a guest, and 183 were drawn at random. It gave no result on 2 more. Our DFT code's whole resistance differed from SIESTA's by a median 1.3%, and by at most 20%.", "lab_check": "We found no usable measurement of the resistance of a boundary or fault in such a compound. On elemental metals' clean boundaries this method missed its lab check, as in earlier studies, since real polycrystals resisted up to several times as much.", "doubts": ["Some of these results are doubtful; see the notes after them."], "results": {"r²SCAN": {"specific_resistance_fOhm_m2": 58.1, "conductance_per_fOhm_m2": 0.01367, "perfect_crystal's_ballistic_conductance_per_fOhm_m2": 0.0666, "percent_of_channels_reflected": 79.5, "specific_resistance_by_spin_fOhm_m2": {"up": 112, "down": 120}, "program's_estimate_of_the_k_sum's_error_in_the_conductance_percent": 0.9}, "PBEsol": {"specific_resistance_fOhm_m2": 24.5, "conductance_per_fOhm_m2": 0.02656, "perfect_crystal's_ballistic_conductance_per_fOhm_m2": 0.076, "percent_of_channels_reflected": 65.0, "specific_resistance_by_spin_fOhm_m2": {"up": 50.9, "down": 50.9}, "program's_estimate_of_the_k_sum's_error_in_the_conductance_percent": 1.0}, "LDA": {"specific_resistance_fOhm_m2": 23.4, "conductance_per_fOhm_m2": 0.02771, "perfect_crystal's_ballistic_conductance_per_fOhm_m2": 0.0791, "percent_of_channels_reflected": 64.9, "specific_resistance_by_spin_fOhm_m2": {"up": 48.7, "down": 48.7}, "program's_estimate_of_the_k_sum's_error_in_the_conductance_percent": 1.0}}, "range_across_methods_as_percent_of_their_mean": 98.2, "resistivity_that_one_such_boundary_across_a_line_every_10_nm_would_add_uOhm_cm": {"r²SCAN": 581, "PBEsol": 245, "LDA": 234}, "copper_calculated_likewise": {"boundary": "Σ5 (210)[001] symmetric tilt boundary", "specific_resistance_fOhm_m2": {"r²SCAN": 0.142, "PBEsol": 0.14, "LAK": 0.146}, "this_boundary's_over_that": {"r²SCAN": 410, "PBEsol": 170}}, "the_boundary": {"about": "In r²SCAN, for the clean boundary in the periodic bicrystal. A bond joins unlike atoms within 2.99 Å. An atom is disturbed if its neighbours lie, as a root mean square, over a tenth of the shortest bond from their places in either grain.", "lattice_constants_A": [4.382, 4.382, 4.382], "energy_J_m2": 1.601, "excess_volume_A3_per_A2": 0.33, "repeat's_area_A2": 83.7, "the_boundary's_plane_is": "no mirror or glide plane", "disturbed_atoms_per_nm2": 40.6, "net_bonds_missing_per_nm2": 13.1, "shortest_distances_A": {"bicrystal": {"Co–Co": 2.46, "Co–Si": 2.13, "Si–Si": 2.33}, "bulk": {"Co–Co": 2.7, "Co–Si": 2.29, "Si–Si": 2.71}}}, "its_electrons": {"method": "r²SCAN", "percent_reflected_at_0.15_eV_below_the_Fermi_level_at_it_and_0.15_eV_above": [88, 70, 60], "least_and_most_Bader_charge_e": {"between_the_crystals": {"Si": [0.38, 0.63], "Co": [-0.83, -0.23]}, "in_the_lower_crystal": {"Co": -0.53, "Si": 0.53}}, "least_and_most_moment_muB": {"Si": [-0.04, 0.04], "Co": [-0.92, 0.85]}}, "structure": {"repeat_in_the_plane_A": [[6.1976, 0.0, 0.0], [3.0988, 13.5074, 0.0]], "lower_crystal": {"fills_the_heights_below_A": 3.477, "vectors_A": [[6.1976, 0.0, 0.0], [-3.0988, 13.5074, 0.0], [0.0, -4.2655, 1.0054]], "atoms_A": [["Co", 8.648, 12.655, 2.967], ["Co", 7.099, 11.175, 6.237], ["Co", 9.295, 12.624, 6.823], ["Co", 9.551, 10.136, 5.817], ["Si", 8.648, 10.671, 7.879], ["Si", 10.198, 12.182, 4.739], ["Si", 8.068, 10.625, 4.11], ["Si", 7.679, 13.113, 5.116]]}, "atoms_between_A": [["Si", 0.9, 2.94, 3.735], ["Co", 6.197, 11.917, 3.808], ["Co", 6.452, 5.159, 3.807], ["Si", 2.451, 0.717, 3.862], ["Co", 2.45, 8.392, 3.973], ["Si", 4.579, 3.873, 4.111], ["Si", 8.068, 10.627, 4.11], ["Co", 3.998, 6.197, 4.226], ["Si", 4.001, 12.182, 4.74], ["Co", 6.195, 7.647, 4.813], ["Co", 0.256, 0.892, 4.811], ["Si", 5.55, 9.963, 4.857], ["Co", 2.448, 4.125, 4.976], ["Si", 7.68, 13.114, 5.12], ["Si", 1.868, 6.362, 5.109], ["Co", 3.999, 1.935, 5.239], ["Si", 3.999, 7.918, 5.736], ["Co", 6.194, 3.387, 5.822], ["Co", 3.352, 10.137, 5.82], ["Si", 5.546, 5.697, 5.871], ["Co", 5.553, 13.364, 5.992], ["Si", 7.674, 8.854, 6.115], ["Si", 1.87, 2.093, 6.114], ["Co", 7.101, 11.18, 6.246], ["Si", 4.002, 3.664, 6.743], ["Co", 3.345, 5.882, 6.82], ["Co", 3.101, 12.621, 6.832], ["Si", 5.55, 1.423, 6.871], ["Co", 5.546, 9.105, 6.974], ["Si", 4.977, 11.337, 7.123], ["Si", 1.472, 4.591, 7.121], ["Co", 7.09, 6.917, 7.247], ["Si", 7.108, 12.887, 7.782], ["Co", 3.094, 8.367, 7.828], ["Co", 3.351, 1.593, 7.843], ["Si", 2.458, 10.678, 7.882], ["Co", 5.539, 4.864, 8.01], ["Si", 1.481, 0.306, 8.135], ["Si", 4.967, 7.082, 8.153], ["Co", 0.897, 2.631, 8.233], ["Si", 7.099, 8.623, 8.763], ["Co", 3.096, 4.09, 8.812], ["Co", 6.478, 10.839, 8.845], ["Si", 2.446, 6.442, 8.866], ["Co", 5.548, 0.575, 9.006], ["Si", 4.585, 9.558, 9.103], ["Si", 4.94, 2.814, 9.133], ["Co", 4.021, 11.87, 9.285], ["Si", 7.039, 4.371, 9.734], ["Si", 2.465, 2.133, 9.876], ["Co", 6.232, 13.366, 9.886], ["Co", 6.383, 6.579, 9.939], ["Co", 2.481, 9.832, 10.001], ["Si", 4.551, 5.305, 10.233], ["Si", 8.079, 12.041, 10.239], ["Co", 3.99, 7.682, 10.293], ["Co", 6.421, 2.306, 10.718], ["Co", 6.118, 9.038, 10.75], ["Si", 0.911, 0.079, 10.758], ["Co", 2.41, 5.545, 10.875], ["Si", 5.619, 11.332, 10.887], ["Si", 1.885, 7.928, 11.241], ["Co", 3.922, 3.4, 11.287], ["Si", 4.575, 1.159, 11.382], ["Si", 1.767, 3.503, 11.914], ["Co", 3.338, 11.587, 11.973], ["Si", 4.041, 9.39, 11.946], ["Co", 2.337, 1.328, 12.017], ["Si", 5.419, 7.154, 12.027], ["Co", 6.089, 4.792, 12.1], ["Co", 7.122, 12.617, 12.25], ["Si", 1.661, 6.069, 12.794], ["Co", 6.245, 2.312, 13.172], ["Si", 0.744, -0.005, 13.204], ["Si", 5.389, 11.407, 13.204], ["Si", 7.846, 10.468, 13.204], ["Co", 6.012, 9.112, 13.301], ["Co", 3.83, 5.892, 13.323], ["Si", 4.372, 3.654, 13.455], ["Co", 2.183, 8.08, 13.591], ["Si", 2.164, 2.083, 14.175], ["Co", 6.212, 6.573, 14.189], ["Co", 3.767, 10.091, 14.227], ["Co", 5.921, 13.397, 14.283], ["Si", 6.858, 4.222, 14.301], ["Si", 4.771, 0.999, 14.35], ["Si", 4.342, 7.885, 14.448], ["Co", 8.419, 12.237, 14.568], ["Si", 2.243, 6.325, 15.149], ["Co", 2.857, 4.065, 15.153], ["Co", 6.173, 10.848, 15.236], ["Si", 6.855, 8.535, 15.282], ["Co", 0.64, 0.847, 15.391], ["Si", 4.72, 5.375, 15.481], ["Si", 4.319, 12.132, 15.518], ["Co", 5.274, 3.001, 15.56], ["Si", 8.392, 10.562, 16.094], ["Co", 2.865, 8.371, 16.168], ["Co", 3.086, 1.603, 16.218], ["Si", 6.86, 12.792, 16.265], ["Co", 6.849, 5.122, 16.389], ["Si", 4.728, 9.627, 16.509], ["Si", 1.211, 2.875, 16.529], ["Co", 5.303, 7.304, 16.618], ["Si", 5.286, 1.321, 17.13], ["Co", 3.11, 5.857, 17.198], ["Co", 9.03, 12.605, 17.199], ["Si", 3.757, 3.547, 17.25], ["Co", 6.853, 9.38, 17.396], ["Si", 7.429, 7.148, 17.519], ["Si", 1.615, 0.385, 17.529], ["Co", 5.293, 11.571, 17.636], ["Si", 5.301, 5.593, 18.145], ["Co", 3.098, 10.12, 18.193], ["Co", 5.935, 3.368, 18.208], ["Si", 3.752, 7.814, 18.262], ["Co", 3.744, 0.138, 18.388], ["Si", 7.426, 11.411, 18.519], ["Si", 1.619, 4.657, 18.522], ["Co", 2.198, 2.335, 18.635], ["Si", 5.294, 9.856, 19.152], ["Co", 6.196, 0.881, 19.215], ["Co", 5.943, 7.636, 19.222], ["Si", 3.741, 12.074, 19.271], ["Co", 3.75, 4.407, 19.38], ["Si", 7.819, 8.923, 19.527], ["Si", 4.326, 2.169, 19.523], ["Co", 2.202, 6.598, 19.634], ["Si", 2.194, 0.615, 20.155], ["Co", 6.202, 5.148, 20.225], ["Co", 5.941, 11.9, 20.225], ["Si", 0.646, 2.836, 20.276], ["Co", 3.747, 8.671, 20.388], ["Si", 7.813, 13.189, 20.531], ["Si", 4.328, 6.435, 20.529], ["Co", 8.396, 10.863, 20.643], ["Si", 2.199, 4.88, 21.157], ["Co", 6.2, 9.412, 21.232], ["Co", 2.844, 2.661, 21.228], ["Si", 6.848, 7.101, 21.283], ["Co", 3.745, 12.936, 21.394], ["Si", 4.717, 3.948, 21.533], ["Si", 4.327, 10.701, 21.534], ["Co", 5.297, 1.622, 21.65]], "upper_crystal": {"fills_the_heights_above_A": 21.907, "vectors_A": [[-6.1976, 0.0, 0.0], [3.0988, -13.5074, 0.0], [0.0, 4.2655, 1.0054]], "atoms_A": [["Co", 0.648, 0.852, 15.364], ["Co", 2.198, 2.333, 18.634], ["Co", 0.001, 0.883, 19.22], ["Co", -0.254, 3.371, 18.214], ["Si", 0.648, 2.837, 20.276], ["Si", -0.901, 1.326, 17.136], ["Si", 1.228, 2.882, 16.507], ["Si", 1.617, 0.394, 17.512]]}}, "notes_on_the_results": {"doubts": ["In r²SCAN, PBEsol and LDA: a crystal has few channels. ", "In r²SCAN and PBEsol: the program warned of cutoff below recommended.", "In PBEsol and LDA: the program warned of lost moment."]}, "run_times": ["r²SCAN relaxation between two leads, in our DFT code, in which at least one calculation stopped for want of memory: 2,683 s on 32 vCPUs (AMD EPYC 9755).", "r²SCAN relaxation between two leads, in our DFT code (256 atoms): 141 s on one H100.", "transmission in our DFT code, with no result as it ran out of memory, 10 runs: 33 to 519 s each on one H100.", "r²SCAN transmission in our DFT code, in which at least one calculation stopped for want of memory, 4 runs: 3 to 292 s each on 32 vCPUs (AMD EPYC, Intel Xeon).", "PBEsol transmission in our DFT code, in which at least one calculation stopped for want of memory, 3 runs: 2 to 561 s each on 32 vCPUs (AMD EPYC, Intel Xeon).", "transmission in our DFT code, with no result as it passed its time limit: 7,204 s on one H100.", "LDA transmission in our DFT code, in which at least one calculation stopped for want of memory, 4 runs: 3 to 259 s each on 32 vCPUs (Intel Xeon).", "r²SCAN transmission in our DFT code (544 atoms): 4,119 s on one H100.", "PBEsol transmission in our DFT code (544 atoms): 5,757 s on one H100.", "LDA transmission in our DFT code (544 atoms): 6,626 s on one H100."]}